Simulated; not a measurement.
{"formula": "RbFeBP2O8(OH)", "space_group": "P2_1/c", "property": "effective masses", "method": {"name": "r²SCAN+U without spin–orbit coupling or phonons, as the bare bands' conductivity masses, averaged over each edge's carriers at 300 K", "program": "The DFT code and BoltzTraP2 26.3.1"}, "notes": ["A carrier's mass is the harmonic mean over directions.", "The distance to the next band is the least at one k-point, among the states within 0.1 eV of the edge.", "The moments are held in their order, which a real crystal may have lost at 300 K. Another order, even of nearly the same energy, can halve or double a heavy mass.", "Values are capped at 50 mₑ. A heavier mass is only rough, and the interpolation's noise can make it far too light.", "These masses can depend strongly on the U, and with the same U two codes differed by a quarter in one of our tests. Real carriers in such a crystal may hop as small polarons, which are left out.", "Coordinates of k are in the reciprocal axes of the conventional cell.", "The remaining notes are on the crystal's structure and ground state.", "In our tests on oxides, the gap in r²SCAN with a U missed measured ones by 0.5 eV on average, and was about as often too wide as too narrow.", "r²SCAN+U can choose the wrong magnetic order, or give one to a crystal that really has none."], "caution": "Some of these results are doubtful; see the notes after them.", "values": {"electron_mass_mₑ": "over 50", "electron_masses_by_direction_mₑ": {"along a": "over 50", "along b": "over 50", "normal to the ab plane": "over 50"}, "electron_density_of_states_mass_mₑ": 29, "effective_density_of_conduction_states_at_300_K_per_cm3": 4e+21, "conduction_bottom_at": "zone-boundary point k = (0, 0, 0.5)", "distance_to_the_next_conduction_band_of_its_spin_eV": 0.01, "hole_mass_mₑ": 8.9, "hole_masses_by_direction_mₑ": {"at 12° from [101]": 4.8, "along b": 12, "at 13° from [10−1]": 23}, "hole_density_of_states_mass_mₑ": 10, "effective_density_of_valence_states_at_300_K_per_cm3": 8.1e+20, "valence_top_at": "zone-boundary point k = (0, 0.5, 0)", "distance_to_the_next_valence_band_of_its_spin_eV": 0.01}, "structure": {"cell": {"a": 9.43, "b": 8.342, "c": 9.721, "beta": 102.06}, "sites": [["Rb", "4e", 0.1917, 0.0996, 0.065], ["Fe", "4e", 0.2076, 0.6559, 0.9328], ["H", "4e", 0.4003, 0.0777, 0.5055], ["B", "4e", 0.3342, 0.0598, 0.6943], ["P", "4e", 0.075, 0.5613, 0.2079], ["P", "4e", 0.4207, 0.7401, 0.7185], ["O", "4e", 0.0748, 0.5116, 0.8072], ["O", "4e", 0.0905, 0.6648, 0.0826], ["O", "4e", 0.1066, 0.6529, 0.3477], ["O", "4e", 0.1892, 0.0792, 0.7238], ["O", "4e", 0.3139, 0.0509, 0.5389], ["O", "4e", 0.3473, 0.6292, 0.8061], ["O", "4e", 0.3641, 0.7185, 0.5619], ["O", "4e", 0.4128, 0.2058, 0.7464], ["O", "4e", 0.41, 0.582, 0.2634]], "relaxed_in": "r²SCAN+U (U = 2.5 eV on Fe)", "starting_structure": "a calculated one from the Materials Project"}, "ground_state": {"method": "r²SCAN+U", "program": "dft", "energy_above_hull_meV_per_atom": 0, "magnetic_order": "antiferromagnetic"}, "notes_on_the_results": {"notes": ["The conduction band comes within 0.02 eV of its bottom at the zone-boundary point k = (0, 0.5, 0) too.", "Electrons, whose edge lies at the zone-boundary point k = (0, 0, 0.5): 300 mₑ along a, 1700 along b and 3900 normal to the ab plane, with a harmonic mean of 720. Their band comes within 0.02 eV of that edge at the zone-boundary point k = (0, 0.5, 0), where the gap counts as direct. Their density-of-states mass, with all bands and valleys, is 29.4 mₑ. At the edge's own wavevector, the next band of its spin lies 0.03 eV higher. Among the states within 0.1 eV of the edge, that vertical distance falls to about 0.01 eV."], "on_the_method": {"known_error": "We have no test on magnets or on bands as narrow as its electrons' and holes', whose masses depend strongly on the functional and the U, and whose real carriers often hop as small polarons."}}, "run_times": {"this_property": ["r²SCAN+U single point with band energies, 9 runs (60 atoms, 54 k-points, spin-polarised): from 44 s (bands at 1 k-point) to 6.3 min (bands at 160 k-points) on 16 vCPUs (AMD EPYC), summing to 28 min.", "BoltzTraP2, band interpolation and Boltzmann transport (60 atoms, 32 bands, 382 irreducible k-points): 8 s on 4 vCPUs (AMD EPYC).", "Together these used 7.4 vCPU-hours."]}}